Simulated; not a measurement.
{"formula": "BaSiTeO6", "space_group": "P-31c", "property": "Bader charges", "method": {"name": "r²SCAN, with Bader's analysis of the density", "program": "our DFT code", "known_error": "In our tests on over 100 crystals, our DFT code's and VASP's mean charges of an element differed by 0.01 e in the median, and by about 0.3 e at most, in perchlorates, where our DFT code's match a calculation with all the electrons."}, "notes": ["A Bader charge is not an oxidation state: in a salt it's usually smaller, and in an alloy it also counts how the atoms share the space.", "Our own script averages the atoms' charges, and gives any maximum of the density on a bond between two like atoms of a non-metal or metalloid to those atoms.", "The values leave out spin–orbit coupling.", "The remaining notes are on the crystal's structure and ground state.", "The gap in r²SCAN is typically 20 to 30% too narrow, by our tests."], "structure": {"cell": {"a": 4.981, "c": 11.694}, "sites": [["Ba", "2b", 0, 0, 0], ["Si", "2c", "1/3", "2/3", 0.25], ["Te", "2d", "2/3", "1/3", 0.25], ["O", "12i", 0.0186, 0.3964, 0.1603]], "relaxed_in": "r²SCAN", "starting_structure": "a calculated one from the Alexandria database"}, "values": {"mean_charges_e": {"Ba": 1.71, "Si": 3.31, "Te": 3.42, "O": -1.41}, "mean_basin_volumes_Å3": {"Ba": 25.7, "Si": 2.6, "Te": 8.7, "O": 14.7}}, "ground_state": {"method": "r²SCAN", "program": "our DFT code", "energy_above_hull_meV_per_atom": 18, "magnetic_order": "none"}, "run_times": {"this_property": ["Our DFT code, r²SCAN single point with Bader charges (18 atoms, 256 k-points): 23 s on 4 vCPUs (AMD EPYC)."]}}